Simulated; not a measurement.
{"formula": "SrYAuSi3", "space_group": "Fmmm", "property": "optical response and colour of a metal", "method": {"name": "r²SCAN", "program": "dft", "known_error": "In our tests on 21 metals, its reflectance near 633 nm missed the measured one by 4 percentage points in the median, but by 19 to 28 in copper, TiN and AuAl₂, and in an earlier test by 38 in VN."}, "notes": ["The spectrum is that of independent particles, without local fields or spin–orbit coupling. The free electrons' damping isn't calculated, but taken as 0.1 eV. The transitions between bands are smeared by 0.1 eV, and their lifetimes, which would smooth peaks and dips, are left out.", "A reflectance is a flat surface's at normal incidence, and the colour is that of its mirror reflection in daylight. They and ε are means over polarisations. The film is free-standing and has that mean ε, and the sunlight is AM1.5G. The sphere is far smaller than the wavelength, and a value for a range is a mean over photon energy.", "The lowest plasmon is taken as the first energy at which ε₁ rises through zero with an ε₂ under 2, or under 5 if that zero is sharp. The strongest peak of energy loss can lie far higher. Over 8 eV ε₁ often grazes zero, so the plasmon can be many eV wide, and another zero could have counted. Its energy hasn't been tested against measurement."], "values": {"unscreened_plasma_energy_of_free_electrons_eV": 3.19, "least_unscreened_plasma_energy_over_polarisations_eV": 2.77, "polarisation_of_plasmon_and_onset": "along a", "lowest_plasmon_eV": 14.41, "interband_onset_eV": null, "reflectance_percent": {"450 nm": 47, "550 nm": 45, "633 nm": 44, "650 nm": 44}, "permittivity_at_633_nm": {"ε1": 10, "ε2": 15}, "interband_ε2": {"0.5 eV": 15, "0.75 eV": 16, "1 eV": 17, "1.25 eV": 13, "1.5 eV": 14, "2 eV": 15, "3 eV": 13, "5 eV": 7.6}, "colour_CIELAB": {"L*": 73, "a*": -3, "b*": -2, "C*": 3}, "sunlight_absorbed_by_an_opaque_piece_percent": 53, "daylight_through_a_10_nm_film_percent": 24, "width_of_hyperbolic_range_eV": 0.0, "absorption_of_a_small_sphere_in_water_um2_per_um3": {"400 to 700 nm": 13, "700 to 1350 nm": 6.0}, "mean_interband_ε2_from_800_to_2500_nm": 15}, "structure": {"cell": {"a": 8.25, "b": 8.677, "c": 14.389}, "sites": [["Sr", "8f", 0.25, 0.25, 0.25], ["Y", "8h", 0, 0.2409, 0], ["Au", "8i", 0, 0, 0.3355], ["Si", "8i", 0, 0, 0.1609], ["Si", "16n", 0.2468, 0, 0.08]], "relaxed_in": "r²SCAN", "starting_structure": "a calculated one from the Open Quantum Materials Database"}, "ground_state": {"method": "r²SCAN", "program": "dft", "energy_above_hull_meV_per_atom": 34, "magnetic_order": "none"}, "notes_on_the_results": {"notes": ["The free electrons' plasma energy is 3.19 eV (3.7 along a, 2.8 along b and 3.0 along c). The plasmon is given for light polarised along a, where the crystal conducts best. That polarisation's ε₁ first rises through zero at 0.83 eV, but with an ε₂ of 14 that is too damped to count as a plasmon. The lowest zero that is sharp, or has little loss, is the plasmon at 14.41 eV.", "Up to 8 eV, the mean ε₂ of the transitions between bands has a local peak of 21 at 2.4 eV. For light polarised along a, the ε₂ of the transitions between bands is already over 1 at 0.3 eV, the lowest energy that is looked at, so no onset is given. A clear window, in which it stays under 1 just above the plasmon, is looked for only where the plasmon lies under 5 eV.", "At 633 nm, by axis, ε is 16 + 19i along a, 0.62 + 8.5i along b and 14 + 16i along c. Depending on the polarisation, it reflects 48% along a, 38% along b and 46% along c, a contrast of 10 points.", "Between 0.5 and 5 eV, a small sphere of it in water absorbs with its most prominent peak at 2.03 eV, where its cross-section for each volume is 11 μm² per μm³ and ε is 1.4 + 7.3i for the polarisation that absorbs most. By 5 eV that cross-section has risen further, to 63. The sphere's plasmon needs ε₁ near −3.5 and a small ε₂.", "From 2.58 eV to 5.37 eV, ε₁ is negative for one polarisation and positive for another, and that is the widest of several such stretches. But to count as hyperbolic it has to be larger in size than ε₂ in both, and no such range is 0.05 eV wide. Within that stretch it comes nearest at 3.82 eV, where ε is −4.5 + 14i along a, 3.5 + 10i along b and −3.1 + 18i along c."]}, "run_times": {"this_property": ["r²SCAN single point with independent-particle optics (12 atoms, 243 k-points, 147 bands, k·p interpolation between the k-points): 2.3 min on 4 vCPUs (AMD EPYC)."]}}